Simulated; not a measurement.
{"formula": "Pb2ZrTiO6", "space_group": "P4mm", "property": "shifts of the vibrations at Γ with pressure", "method": {"name": "harmonic modes at Γ, from force constants by perturbation theory in r²SCAN, in cells with 2% less and more volume, with the shape and atoms relaxed", "program": "The DFT code, with our own scripts for the modes and their slopes", "known_error": "In our tests on 14 insulators without moments, half of 62 measured slopes, all under 10 cm⁻¹ per GPa, were met within 0.4, and nine in ten within 1.1."}, "notes": ["A Grüneisen parameter is −d ln ν/d ln V, and a slope is that times the frequency over the bulk modulus, both at zero pressure and 0 K.", "Under 50 cm⁻¹ neither a Grüneisen parameter nor a slope counts as a value, since a small error in the forces can change them much.", "In our tests, two codes' Grüneisen parameters differed by up to 0.15 for lines above 170 cm⁻¹, and mostly by up to 0.4 for those from 90 to 150, and none under 90 was compared. For a line near 90 cm⁻¹ that pressure softens fast, they were −5.9 and −4.4.", "Polar modes are taken at their transverse frequencies.", "The vibrations are calculated without spin–orbit coupling, which can shift them with such heavy atoms.", "The remaining notes are on the crystal's structure and ground state.", "The gap in r²SCAN is typically 20 to 30% too narrow, by our tests.", "With spin–orbit coupling a gap in r²SCAN is usually too narrow, so it needn't be nearer the real one than the gap without."], "structure": {"cell": {"a": 5.646, "c": 4.325}, "sites": [["Pb", "2c", 0.5, 0, 0], ["Zr", "1a", 0, 0, 0.4383], ["Ti", "1b", 0.5, 0.5, 0.4484], ["O", "1a", 0, 0, 0.8945], ["O", "1b", 0.5, 0.5, 0.8512], ["O", "4d", 0.2583, 0.2583, 0.3533]], "relaxed_in": "r²SCAN", "starting_structure": "a calculated one from the Materials Project"}, "values": {"highest_mode_slope_cm-1_per_GPa": 6.1, "highest_mode_gruneisen_parameter": 0.76, "least_gruneisen_parameter_of_modes_from_50_cm-1": null, "modes": [{"frequency_cm-1": 44, "symmetry": "E", "allowed_in": "Raman and infrared", "gruneisen_parameter": null, "slope_cm-1_per_GPa": null, "kinetic_energy_and_motion": "Pb 93%"}, {"frequency_cm-1": 52, "symmetry": "E", "allowed_in": "Raman and infrared", "gruneisen_parameter": -2.9, "slope_cm-1_per_GPa": -1.5, "kinetic_energy_and_motion": "O 47%, Pb 34%"}, {"frequency_cm-1": 79, "symmetry": "B1", "allowed_in": "Raman", "gruneisen_parameter": -0.5, "slope_cm-1_per_GPa": -0.4, "kinetic_energy_and_motion": "Pb 100%"}, {"frequency_cm-1": 83, "symmetry": "A2", "allowed_in": "neither Raman nor infrared", "gruneisen_parameter": -8.3, "slope_cm-1_per_GPa": -7.2, "kinetic_energy_and_motion": "O 100%; turns TiO₅ groups"}, {"frequency_cm-1": 153, "symmetry": "A1", "allowed_in": "Raman and infrared", "gruneisen_parameter": -0.7, "slope_cm-1_per_GPa": -1.1, "kinetic_energy_and_motion": "Pb 36%, Zr 33%, O 24%"}, {"frequency_cm-1": 193, "symmetry": "E", "allowed_in": "Raman and infrared", "gruneisen_parameter": 1.94, "slope_cm-1_per_GPa": 3.9, "kinetic_energy_and_motion": "O 88%"}, {"frequency_cm-1": 194, "symmetry": "A1", "allowed_in": "Raman and infrared", "gruneisen_parameter": -1.31, "slope_cm-1_per_GPa": -2.6, "kinetic_energy_and_motion": "Zr 43%, Ti 30%, O 27%"}, {"frequency_cm-1": 221, "symmetry": "E", "allowed_in": "Raman and infrared", "gruneisen_parameter": -0.99, "slope_cm-1_per_GPa": -2.3, "kinetic_energy_and_motion": "Zr 44%, O 42%"}, {"frequency_cm-1": 248, "symmetry": "E", "allowed_in": "Raman and infrared", "gruneisen_parameter": -0.26, "slope_cm-1_per_GPa": -0.7, "kinetic_energy_and_motion": "O 99%"}, {"frequency_cm-1": 279, "symmetry": "B2", "allowed_in": "Raman", "gruneisen_parameter": -0.23, "slope_cm-1_per_GPa": -0.7, "kinetic_energy_and_motion": "O 100%; bends TiO₅ groups"}, {"frequency_cm-1": 292, "symmetry": "E", "allowed_in": "Raman and infrared", "gruneisen_parameter": 0.32, "slope_cm-1_per_GPa": 1.0, "kinetic_energy_and_motion": "O 93%; bends TiO₅ groups"}, {"frequency_cm-1": 355, "symmetry": "A1", "allowed_in": "Raman and infrared", "gruneisen_parameter": -0.73, "slope_cm-1_per_GPa": -2.7, "kinetic_energy_and_motion": "O 62%, Ti 34%; bends TiO₅ groups"}, {"frequency_cm-1": 375, "symmetry": "E", "allowed_in": "Raman and infrared", "gruneisen_parameter": 0.57, "slope_cm-1_per_GPa": 2.2, "kinetic_energy_and_motion": "Ti 62%, Zr 18%, O 16%"}, {"frequency_cm-1": 449, "symmetry": "B1", "allowed_in": "Raman", "gruneisen_parameter": -0.01, "slope_cm-1_per_GPa": 0.0, "kinetic_energy_and_motion": "O 100%; bends TiO₅ groups"}, {"frequency_cm-1": 505, "symmetry": "B2", "allowed_in": "Raman", "gruneisen_parameter": 2.05, "slope_cm-1_per_GPa": 10.8, "kinetic_energy_and_motion": "O 100%; stretches Ti–O antisymmetrically"}, {"frequency_cm-1": 521, "symmetry": "E", "allowed_in": "Raman and infrared", "gruneisen_parameter": 1.26, "slope_cm-1_per_GPa": 6.9, "kinetic_energy_and_motion": "O 97%; stretches Ti–O antisymmetrically"}, {"frequency_cm-1": 535, "symmetry": "A1", "allowed_in": "Raman and infrared", "gruneisen_parameter": null, "slope_cm-1_per_GPa": null, "kinetic_energy_and_motion": "O 94%; stretches Zr–O"}, {"frequency_cm-1": 712, "symmetry": "A1", "allowed_in": "Raman and infrared", "gruneisen_parameter": -0.79, "slope_cm-1_per_GPa": -5.9, "kinetic_energy_and_motion": "O 79%, Ti 21%; stretches Ti–O antisymmetrically"}, {"frequency_cm-1": 769, "symmetry": "A1", "allowed_in": "Raman and infrared", "gruneisen_parameter": 0.76, "slope_cm-1_per_GPa": 6.1, "kinetic_energy_and_motion": "O 99%; stretches Ti–O symmetrically"}], "bulk_modulus_GPa": 96, "percent_change_of_axes_for_1_percent_of_volume": {"a": 0.09, "c": 0.82}}, "measured": ["Measured on PbZr0.5Ti0.5O3 (alloy): bulk modulus 76 GPa (ceramic, sample possibly porous)."], "ground_state": {"method": "r²SCAN", "program": "dft", "energy_above_hull_meV_per_atom": 21, "magnetic_order": "none"}, "notes_on_the_results": {"notes": ["The line at 535 cm⁻¹ moves too unevenly on the two sides to have a single slope. Squeezing and stretching give Grüneisen parameters of 1.12 and 0.08. Any other figure for such a line is the mean of the two sides', and counts as no value.", "A separate calculation of its harmonic spectrum, by frozen waves, found no imaginary mode at its own wavevectors.", "The remaining notes are on the crystal's structure and ground state.", "The crystal's relaxation began in space group P1 with 10 atoms in the primitive cell, and ended within 0.03 Å of the higher symmetry of space group P4mm."]}, "run_times": {"this_property": ["r²SCAN relaxation in a fixed cell, 11 runs (10 atoms, 280 k-points): from 11 s (1 step) to 51 s (8 steps) on 16 vCPUs (AMD EPYC), summing to 5.2 min.", "r²SCAN DFPT Γ-point phonons with their ground state, 3 runs (10 atoms, 64 k-points): 26 to 45 s each on 16 vCPUs (Intel Xeon), summing to 1.9 min.", "Together these used 1.9 vCPU-hours."]}}